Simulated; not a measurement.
{"formula": "Y6PS5", "space_group": "C2/m", "property": "optical response and colour of a metal", "method": {"name": "r²SCAN", "program": "dft", "known_error": "In our tests on 21 metals, its reflectance near 633 nm missed the measured one by 4 percentage points in the median, but by 19 to 28 in copper, TiN and AuAl₂, and in an earlier test by 38 in VN."}, "notes": ["The spectrum is that of independent particles, without local fields or spin–orbit coupling. The free electrons' damping isn't calculated, but taken as 0.1 eV. The transitions between bands are smeared by 0.1 eV, and their lifetimes, which would smooth peaks and dips, are left out.", "A reflectance is a flat surface's at normal incidence, and the colour is that of its mirror reflection in daylight. They and ε are means over polarisations. The film is free-standing and has that mean ε, and the sunlight is AM1.5G. The sphere is far smaller than the wavelength, and a value for a range is a mean over photon energy. The dip is the lowest clear local minimum from 390 to 750 nm, and its place is only rough.", "The lowest plasmon is taken as the first energy at which ε₁ rises through zero with an ε₂ under 2, or under 5 if that zero is sharp. The strongest peak of energy loss can lie far higher."], "values": {"unscreened_plasma_energy_of_free_electrons_eV": 4.97, "least_unscreened_plasma_energy_over_polarisations_eV": 4.65, "polarisation_of_plasmon_and_onset": "in the direction in which the crystal conducts best", "lowest_plasmon_eV": 2.59, "interband_onset_eV": null, "width_of_clear_window_above_plasmon_eV": 0.14, "reflectance_percent": {"450 nm": 6, "550 nm": 65, "633 nm": 82, "650 nm": 84}, "permittivity_at_633_nm": {"ε1": -5.2, "ε2": 1.4}, "dip_in_reflectance": {"wavelength_nm": 440, "reflectance_percent": 5}, "interband_ε2": {"0.5 eV": 64, "0.75 eV": 12, "1 eV": 4.5, "1.25 eV": 2.4, "1.5 eV": 1.6, "2 eV": 1.1, "3 eV": 1.2, "5 eV": 4.8}, "plasmonic_quality_−ε1/ε2_at_633_nm": 3.6, "colour_CIELAB": {"L*": 83, "a*": 0, "b*": 75, "C*": 75}, "sunlight_absorbed_by_an_opaque_piece_percent": 28, "daylight_through_a_10_nm_film_percent": 84, "width_of_hyperbolic_range_eV": 0.0, "absorption_of_a_small_sphere_in_water_um2_per_um3": {"400 to 700 nm": 51, "700 to 1350 nm": 3.5}, "mean_interband_ε2_from_800_to_2500_nm": 10}, "structure": {"cell": {"a": 6.798, "b": 11.799, "c": 6.808, "beta": 109.47}, "sites": [["Y", "4i", 0.246, 0, 0.7561], ["Y", "8j", 0.2452, 0.1629, 0.2447], ["P", "2a", 0, 0, 0], ["S", "2d", 0, 0.5, 0.5], ["S", "4g", 0, 0.3331, 0], ["S", "4h", 0, 0.1681, 0.5]], "relaxed_in": "r²SCAN", "starting_structure": "a calculated one from the Alexandria database"}, "ground_state": {"method": "r²SCAN", "program": "dft", "energy_above_hull_meV_per_atom": 0, "magnetic_order": "none"}, "notes_on_the_results": {"notes": ["The free electrons' plasma energy is 4.97 eV (5.3 perpendicular to the bc plane, 5.0 along b and 4.7 along c). The plasmon is given for light polarised in the direction in which the crystal conducts best. With the transitions between bands, the lowest plasmon lies at 2.59 eV, where that polarisation's ε₁ rises through zero and ε₂, with the free electrons' part, is 1.1.", "Up to 8 eV, the mean ε₂ of the transitions between bands has a local peak of 7.4 at 7.1 eV. For light polarised in the direction in which the crystal conducts best, the ε₂ of the transitions between bands is already over 1 at 0.3 eV, the lowest energy that is looked at, so no onset is given. But it falls under 1 higher up. Counting only energies below 5 eV, it stays there longest from 2.03 eV, and that stretch ends at 2.73 eV. It stays under 1 from the plasmon up to 2.73 eV, which is a clear window of 0.14 eV.", "At 633 nm, depending on the polarisation, the reflectance runs from 81 to 84%, a contrast of 3 points.", "Between 0.5 and 5 eV, a small sphere of it in water absorbs with its most prominent peak at 2.13 eV, where its cross-section for each volume is 177 μm² per μm³ and ε is −3.4 + 1.2i. The sphere's plasmon needs ε₁ near −3.5 and a small ε₂."]}, "run_times": {"this_property": ["r²SCAN single point with independent-particle optics (12 atoms, 294 k-points, 104 empty bands, k·p interpolation between the k-points): 32 min on 16 vCPUs (AMD EPYC)."]}}